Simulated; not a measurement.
{"formula": "GdEr4Al15", "space_group": "R-3m", "property": "altermagnetism and spin splitting", "method": {"name": "r²SCAN", "program": "our DFT code", "known_error": "Its classing of a given order agreed with a second analysis for all 137 antiferromagnets in our tests, so it is as sure as the calculated order and structure."}, "notes": ["These values belong to the calculated collinear order, which may well not be the real one, and another order would have others.", "The class leaves out the moments of the 4f electrons that are held in the core, and so holds only while those have no order of their own.", "The remaining notes are on the crystal's structure and ground state.", "Er is calculated as trivalent, with its 4f electrons held in the core, so their moment and levels are left out. Its PAW file is pslibrary's, regenerated with an added f projector that was set by agreement with VASP.", "r²SCAN can choose the wrong magnetic order in a metal."], "caution": "The crystal's structure or ground state is in some doubt; see the notes after the results.", "values": {"is_altermagnet_without_the_4f_moments_of_Er": false, "largest_spin_moment_within_a_sphere_without_the_4f_moments_of_Er_μB": 7.13}, "structure": {"cell": {"a": 6.054, "c": 35.626}, "sites": [["Gd", "3a", 0, 0, 0], ["Er", "6c", 0, 0, 0.1311], ["Er", "6c", 0, 0, 0.4001], ["Al", "9e", 0.5, 0, 0], ["Al", "18h", 0.1492, 0.8508, 0.7332], ["Al", "18h", 0.1639, 0.8361, 0.1998]], "relaxed_in": "r²SCAN", "starting_structure": "a calculated one from the Materials Project"}, "ground_state": {"method": "r²SCAN", "program": "our DFT code", "energy_above_hull_meV_per_atom": 2, "magnetic_order_without_the_4f_moments_of_Er": "antiferromagnetic"}, "notes_on_the_results": {"notes": ["In the calculated order, spins are opposed in 2/3 of the Gd–Gd pairs at 6.05 Å. The real crystal's pattern can be another.", "It isn't an altermagnet, since a translation takes one spin's atoms to the other's, which makes the two spins' bands the same at every k-point. None of the orders that were searched is one.", "The remaining notes are on the crystal's structure and ground state.", "A non-collinear magnetic order, of which none was calculated, is likely to be lower."]}}